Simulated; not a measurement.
{"formula": "TlInP2Se6", "space_group": "P-1", "property": "the gap in a hybrid whose share of exact exchange follows the crystal's screening", "method": {"name": "a dielectric-dependent hybrid, starting from the crystal as relaxed in r²SCAN+rVV10", "program": "dft", "run_in": "DD-r²SCANH with spin–orbit coupling", "in_general": "DD-r²SCANH is r²SCAN with a share 1/ε∞ of exact exchange at every range. Elements beyond Ni bring spin–orbit coupling, except beside some lanthanides. Zero-point motion, narrowing wide gaps by up to 1 eV, is omitted. Allowing for both, over 39 solids (Riemelmoser et al., 2026, Nat. Commun. 17, 8323) its mean error was 0.1 eV for gaps under 4.5 eV and 0.4 above. HSE06 rivals it only below 2 eV. The DFT code gives the permittivity and the levels, and our own scripts find the band edges among them.", "caveats": ["This hybrid has no fitted number, but its authors chose r²SCAN as its base by agreement with measured band gaps, and this crystal may have been among those compared."]}, "values": {"band_gap_by_DD-r²SCANH_in_eV": 2.41, "excess_of_the_least_direct_gap_over_the_band_gap_by_DD-r²SCANH_in_eV": 0.11, "electronic_permittivity_by_r²SCAN": 7.56}, "structure": {"cell": {"a": 6.47, "b": 7.585, "c": 12.169, "alpha": 100.61, "beta": 93.65, "gamma": 113.3}, "sites": [["Tl", "2i", 0.185, 0.3244, 0.0385], ["In", "2i", 0.293, 0.0689, 0.5919], ["P", "2i", 0.0689, 0.6562, 0.2958], ["P", "2i", 0.1996, 0.9485, 0.2458], ["Se", "2i", 0.0545, 0.2848, 0.5383], ["Se", "2i", 0.0944, 0.9788, 0.7758], ["Se", "2i", 0.2003, 0.5556, 0.8321], ["Se", "2i", 0.3292, 0.9146, 0.0897], ["Se", "2i", 0.3585, 0.5775, 0.3152], ["Se", "2i", 0.4685, 0.1587, 0.3898]], "relaxed_in": "r²SCAN+rVV10", "starting_structure": "a measured one from the Crystallography Open Database"}, "notes_on_the_results": {"notes": ["The DFT code calculated the crystal as relaxed in r²SCAN+rVV10, with no atom moved, in the dielectric-dependent hybrid DD-r²SCANH, which here is r²SCAN with 13.2% exact exchange at every range.", "That share is the inverse of the electronic permittivity, which by perturbation theory in r²SCAN is 7.56, the mean of the principal values 6.03, 7.97 and 8.67.", "Band gap in DD-r²SCANH, with spin–orbit coupling: 2.41 eV, indirect, from the zone-boundary point k = (0, 0.5, 0) to a point near k = (0, −0.09, 0.4). The least direct gap is 2.52 eV, at a point near k = (−0.46, 0.35, 0.39). Without the coupling the band gap is 2.44 eV. The change that the coupling makes was found on a coarser k-mesh. Here k is in the reciprocal axes of the conventional cell."]}, "run_times": {"this_calculation": ["r²SCAN DFPT permittivity and Born charges with their ground state (20 atoms, 30 k-points, further k-points of its own for the field's response): 5.0 min on 16 vCPUs (Intel Xeon).", "r²SCAN-based global hybrid single point with band energies (20 atoms, 18 k-points, bands at 14 k-points): 4.8 min on 32 vCPUs (AMD EPYC).", "r²SCAN-based global hybrid single point with band energies (20 atoms, 12 k-points, bands at 14 k-points): 4.9 min on 16 vCPUs (AMD EPYC).", "r²SCAN+SOC single point with band energies (20 atoms, 18 k-points, with a search for the band edges over many further k-points): 91 s on 16 vCPUs (Intel Xeon).", "r²SCAN-based global hybrid+SOC single point with band energies (20 atoms, 12 k-points, bands at 4 k-points): 2.5 h on 8 vCPUs (AMD EPYC).", "Together these used 26 vCPU-hours."]}}